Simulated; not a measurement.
{"formula": "K2MgZn3F12", "space_group": "R-3m", "property": "relaxed structure and formation energy", "method": {"name": "r²SCAN", "program": "dft", "known_error": "On oxides and halides in our tests, it missed measured formation enthalpies by 0.07 eV per atom and volumes by 1% on average. Its competing phases and elements may have used any of our builds. Put on one zero, their energies agreed within 0.13 meV per atom in nine of ten, but about one magnetic run in fifty ended in another state."}, "notes": ["A learned potential took the relaxation's first steps, and DFT finished it. No distortion of lower symmetry was looked for, except any that an order of spins or orbitals brings, so the crystal may be unstable against one.", "The hull is built from a list of measured and predicted phases of these elements, in the same method. Most of those were relaxed by a learned potential and then loosely by DFT, which in a few left the potential's cell as it was.", "The states at the Fermi level are averaged over about 0.1 eV.", "A label such as F1 counts that element's sites, in the structure's order.", "The formation energy is relative to bcc K, hcp Mg, hcp Zn and F₂ molecules.", "Our list of phases has no other structure of this formula, so none was compared.", "Without a U, r²SCAN can turn an insulating oxide or halide with moments into a metal.", "r²SCAN can give a metal moments that are too large, or that the real one lacks, and can choose the wrong order."], "caution": "Some of these results are doubtful; see the notes after them.", "structure": {"cell": {"a": 7.302, "c": 17.326}, "sites": [["K", "6c", 0, 0, 0.3418], ["Mg", "3a", 0, 0, 0], ["Zn", "9d", 0.5, 0, 0.5], ["F", "18h", 0.1271, 0.8729, 0.192], ["F", "18h", 0.1326, 0.8674, 0.9408]], "relaxed_in": "r²SCAN", "before_relaxation": {"source": "a calculated one from the Alexandria database", "space_group": "R-3m", "cell": {"a": 7.383, "c": 17.605}, "sites": [["K", "6c", 0, 0, 0.3652], ["Mg", "3a", 0, 0, 0], ["Zn", "9d", 0.5, 0, 0.5], ["F", "18h", 0.1318, 0.8682, 0.1908], ["F", "18h", 0.1342, 0.8658, 0.9422]]}}, "values": {"formation_energy_eV_per_atom": -2.617, "energy_above_hull_meV_per_atom": 47, "cohesive_energy_eV_per_atom": 3.64, "band_gap_eV": 0.0, "states_at_fermi_level_per_eV_per_atom": 0.27, "unenhanced_sommerfeld_coefficient_mJ_per_K2_per_mol_of_atoms": 0.63, "density_g_per_cm3": 3.28, "volume_Å3_per_atom": 14.81, "magnetic_order": "ferromagnetic", "kind_of_order_is_decided_in_this_method": true, "net_moment_μB_per_formula_unit": 2.0, "dimensions_of_bonding": 3, "is_polar": false, "nearest_neighbours_Å": {"Zn–F": 1.91, "Mg–F": 1.97, "K–F": 2.8}, "neighbours": {"K": "9 F (3 at 2.80, 3 at 3.05 and 3 at 3.48 Å) [6 more F at 3.78 Å]", "Mg": "6 F at 1.97 Å [MgF₆ octahedron, angles 85 to 95°]", "Zn": "6 F (2 at 1.91 and 4 at 1.96 Å) [ZnF₆ octahedron, angles 86 to 94°]", "F1": "2 Zn at 1.96 Å (138° apart) and 2 K at 3.05 and 3.48 Å", "F2": "1 Zn at 1.91 Å, 1 Mg at 1.97 Å and 1 K at 2.80 Å"}, "shortest_distances_of_other_pairs_Å": {"Mg–Zn": 3.58, "Zn–Zn": 3.65, "K–Zn": 3.69}, "lowest_mixture_of_other_formulas": [{"formula": "K3Zn5F15", "space_group": "P4/mbm", "share_of_atoms": 0.767, "formation_energy_eV_per_atom": -2.546, "structure_is_by_analogy": true}, {"formula": "MgF2", "space_group": "P4_2/mnm", "share_of_atoms": 0.133, "formation_energy_eV_per_atom": -3.835, "structure_is_from": "the Materials Project"}, {"formula": "KMgF3", "space_group": "Pm-3m", "share_of_atoms": 0.056, "formation_energy_eV_per_atom": -3.577, "structure_is_from": "the Materials Project"}, {"formula": "F2", "space_group": "C2/c", "share_of_atoms": 0.044, "formation_energy_eV_per_atom": -0.048, "structure_is_from": "the Materials Project"}], "energy_above_that_mixture_meV_per_atom": 47}, "notes_on_the_results": {"notes": ["The crystal's relaxation moved far from the starting structure.", "Through its 6 F, Mg shares corners with 6 Zn. Through its 6 F, Zn shares corners with 2 Mg and 4 Zn (Zn–F–Zn 138°). That count leaves out K.", "Its Fermi level lies about 0.5 eV below a gap of about 5.6 eV, with 2 holes between them for every 18 atoms."]}, "run_times": {"relaxation_and_ground_state": ["The learned potential PET-MAD, first guess at the structure, which DFT may not use (18 atoms): 12 s on 4 vCPUs (AMD EPYC).", "r²SCAN single point, 3 runs (18 atoms): from 4 s (4×4×4 k-mesh, light settings) to 11 s (4×4×4 k-mesh, spin-polarised, light settings) on 4 vCPUs, summing to 25 s.", "r²SCAN single point, 9 runs (spin-polarised): from 8 s (18 atoms, 4×4×4 k-mesh, light settings) to 21 s (36 atoms, 200 k-points) on 16 vCPUs, summing to 2.0 min.", "r²SCAN relaxation (18 atoms, 175 k-points, spin-polarised, 9 steps): 23 s on 16 vCPUs (AMD EPYC).", "r²SCAN single point with band energies, 2 runs (18 atoms, 400 k-points, spin-polarised): 7 s (bands at 4 k-points) and 24 s (bands at 101 k-points) on 16 vCPUs (AMD EPYC).", "Together these used 49 vCPU-minutes."]}}